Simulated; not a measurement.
{"formula": "La6Ti3S14", "space_group": "P3", "property": "magnetic ground state among collinear orders", "method": {"name": "r²SCAN", "program": "dft", "known_error": "On insulators without a U in our tests, it told rightly whether a magnet has a net moment or is an antiferromagnet in 124 of 135, missed measured ordered moments by 0.4 μB on average, and gave an order to 9 of 22 that really have none. Its competing phases and elements may have used one too. Put on one zero, their energies agreed within 0.13 meV per atom in nine of ten, but about one magnetic run in fifty ended in another state."}, "notes": ["The moments are spins alone, and a site's is that within a sphere whose radius is about 0.4 of its atom's shortest bond.", "A label such as Ti2 counts that element's sites, in the structure's order."], "caution": "Some of these results are doubtful; see the notes after them.", "structure": {"cell": {"a": 10.378, "c": 5.892}, "sites": [["La", "3d", 0.0237, 0.4605, 0], ["La", "3d", 0.3084, 0.2064, 0.4978], ["Ti", "1a", 0, 0, 0.0764], ["Ti", "1b", "1/3", "2/3", 0.583], ["Ti", "1c", "2/3", "1/3", 0.7327], ["S", "1a", 0, 0, 0.6966], ["S", "1b", "1/3", "2/3", 0.203], ["S", "3d", 0.0807, 0.2294, 0.2226], ["S", "3d", 0.1864, 0.7492, 0.7282], ["S", "3d", 0.4266, 0.2473, 0.9674], ["S", "3d", 0.51, 0.0937, 0.5001]], "relaxed_in": "r²SCAN", "starting_structure": "a calculated one from the Alexandria database"}, "values": {"magnetic_order": "antiferromagnetic", "kind_of_order_is_decided_in_this_method": true, "net_moment_μB_per_formula_unit": 0.0, "site_moments_μB": {"Ti2": [0.04, -0.04], "Ti3": [1.14, -1.14]}, "list_of_orders": [{"order": "the ground state's order (spins opposed in all of the Ti3–Ti3 pairs at 5.89 Å and none at 10.38 Å)", "energy_meV_per_magnetic_atom": -5.1}, {"order": "spins opposed in all of the Ti3–Ti3 pairs at 5.89 Å and 2/3 at 10.38 Å", "energy_meV_per_magnetic_atom": -3.8}, {"order": "parallel spins", "energy_meV_per_magnetic_atom": 0}, {"order": "spins opposed in none of the Ti3–Ti3 pairs at 5.89 Å and 2/3 at 10.38 Å", "energy_meV_per_magnetic_atom": 0.7}]}, "ground_state": {"method": "r²SCAN", "program": "dft", "energy_above_hull_meV_per_atom": 16}, "notes_on_the_results": {"notes": ["By their coarse meshes of k-points, the list's energies can be several meV off.", "Spins are opposed in all of the Ti3–Ti3 pairs at 5.89 Å. The spins form alternating (001) layers, 5.9 Å apart.", "This is the lowest state found from five collinear starts. The list's distances and energies, per magnetic atom, are from rougher runs with fewer k-points, on the structure relaxed from parallel spins. With the full k-points, and relaxed only where that promised a gain, this state lies 5.1 meV per magnetic atom below parallel spins. Relaxing this order promised next to no gain, so its structure is the one to which the parallel start relaxed. The list leaves out the state without moments, which lies at +578. The atoms that count as magnetic here are 1/3 of the Ti.", "Without a U, the gap in r²SCAN of a compound with moments on an open d shell can be several times too narrow."]}}